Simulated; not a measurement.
{"formula": "MoSI", "space_group": "F-43m", "property": "orbital make-up of the electronic states", "method": {"name": "r²SCAN, with Löwdin's projections of the states", "program": "our DFT code", "known_error": "In our tests on 61 crystals, our DFT code and VASP agreed within 0.05 eV on a centre and 1 point on a share nine times in ten, but another choice of orbitals often changes a share by 10 to 60% of itself, and typically moves a centre by 0.1 eV, or by 0.3 for an early metal's d and 0.7 for a metal's p."}, "notes": ["Our DFT code projects the states on free atoms' orbitals, made orthogonal by Löwdin's method, and our own script averages over energy, so counts and shares are approximate.", "A shell's centre is the mean energy of the middle 80% of its filled states, over all its element's atoms, and its marks are the means around their 10% and 90% points. Its count includes its share of the bonds, so a formally empty shell has one too.", "Energies are from the valence-band top, and states are counted down to −17 eV. A shell may have gaps between its marks, so its centre is a mean and needn't be a level. Weight in a distant band can pull a mark far out, and the centre too.", "The shares of the highest filled and the lowest empty state are means over any states that are degenerate with them. Those within 0.3 eV can differ, since a flatter band nearby can outweigh that state.", "The rest of the states lies in shells that aren't named, such as most elements' outer s, or in no orbital, as between the atoms. Most metals' empty p shells aren't projected on, so their neighbours' counts and shares take in part of that weight.", "These states are calculated without spin–orbit coupling, which would split I 5p."], "structure": {"cell": {"a": 10.471}, "sites": [["Mo", "16e", 0.0939, 0.0939, 0.0939], ["S", "16e", 0.8738, 0.8738, 0.8738], ["I", "16e", 0.3736, 0.3736, 0.3736]], "relaxed_in": "r²SCAN", "starting_structure": "a calculated one from the Materials Project"}, "values": {"filled_shells": {"Mo 4d": {"electrons_per_atom": 5.2, "centre_eV": -2.59, "lower_mark_eV": null, "upper_mark_eV": -0.1}, "S 3p": {"electrons_per_atom": 4.3, "centre_eV": -3.8, "lower_mark_eV": -5.4, "upper_mark_eV": -1.7}, "I 5p": {"electrons_per_atom": 5.1, "centre_eV": -3.18, "lower_mark_eV": -5.3, "upper_mark_eV": -1.3}}, "shares_within_0.3_eV_of_the_valence_band_top_percent": {"Mo 4d": 78, "S 3p": 12, "I 5p": 7, "the rest": 4}, "shares_within_0.3_eV_of_the_conduction_band_bottom_percent": {"Mo 4d": 75, "I 5p": 10, "S 3p": 6, "the rest": 9}, "shares_of_the_highest_filled_state_percent": {"Mo 4d": 64, "I 5p": 24, "S 3p": 8, "the rest": 3}, "shares_of_the_lowest_empty_state_percent": {"Mo 4d": 81, "I 5p": 5, "S 3p": 4, "the rest": 10}}, "ground_state": {"method": "r²SCAN", "program": "our DFT code", "energy_above_hull_meV_per_atom": 0, "magnetic_order": "none"}, "notes_on_the_results": {"notes": ["Part of Mo 4d lies far down, among the s bands, which pull its lower mark down to −6.9 eV, so that isn't given as a value.", "The remaining notes are on the crystal's structure and ground state.", "At its size, the gap in r²SCAN is typically 20 to 40% too narrow, by our tests, and can be under half the real one."]}, "run_times": {"this_property": ["Our DFT code, r²SCAN single point with density of states (12 atoms, 4×4×4 k-mesh, 9×9×9 k-mesh for the density of states): 17 s on 16 vCPUs (Intel Xeon)."]}}